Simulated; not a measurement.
{"material": "amorphous Si₀.₈Hf₀.₂O₂ on 4H-SiC", "family": "amorphous insulators on GaN and silicon carbide", "design": {"channel": "4H-SiC", "host": "Si", "guest": "Hf", "share": 0.2, "nitrogen": 0}, "what": "one cell of amorphous Si₀.₈Hf₀.₂O₂", "formula": "Hf7O70Si28", "method": "Quenched from the melt with the learned potential PET-MAD, which also gave the vibrations, and relaxed with its cell in r²SCAN (our DFT code). The gap with vibrations is from one snapshot, so its difference from the gap at rest is noisy. A gap is at Γ. It passes over one filled level for every 20 anions, and up to as many empty ones that are spread over fewer than ten atoms. The optical permittivity is from r²SCAN in VASP.", "check_against_measurements": {"summary": "Barriers for holes were compared with 18 photoemission values from three groups, mostly of simple oxides on GaN. A change of insulator within one group's values was 0.63 eV off, against 1.03 eV for predicting no change, but among the metal oxides alone it was hardly better than predicting no change. Barriers for electrons failed the same check (1.6 eV off, no better than no change), and oxynitrides, the interface's own dipole and the other properties are unchecked.", "properties": {"barrier for holes": {"bar": "missed, with an error in a change of 0.63 eV, where 0.5 was allowed and predicting no change gives 1.03", "least_change_taken_as_resolved": "0.65 eV"}}, "failed": {"barrier for electrons": "an error in a change of 1.63 eV, against a bar of 0.50 and 1.60 for predicting no change"}}, "known_limit": "Against 12 measured cases on GaN and SiC, ten of this method's conduction edges were within about 0.8 eV, as often high as low. MgO's was about 3 eV too low, and that of an oxide of Al and Ti 1.5 eV too high. So a change in the barrier for electrons between insulators was no better than predicting none.", "caveats": ["By our own rule, a cell is partly crystallised if its cations' strongest Bragg peak is over half a perfect crystal's. Glassy ones have 0.15 to 0.4 of it, and some lie between.", "The hybrid's gaps of these glasses can miss those of real films by about 2 eV either way. Silica's is 9.9 eV against a measured 8.9 (Afanas'ev and Stesmans, 2000), and MgO's barriers on GaN are 2.3 eV for holes and 0.1 for electrons, against a measured 1.2 and 2.8 (Supardan and colleagues, 2019)."], "quench_ps": 13.8, "partly_crystallised": false, "density_g_cm3": 3.326, "optical_permittivity_zz": 2.377, "gap_ev": {"r2scan": 5.745, "hse06": 6.846, "dielectric_dependent_pbe0": 9.33, "dielectric_dependent_pbe0_with_vibrations": 8.99}, "cations": {"Hf": {"anions_around": 5.0, "median_bond_angstrom": 1.976}, "Si": {"anions_around": 4.0, "median_bond_angstrom": 1.619}}, "largest_force_left_ev_angstrom": 0.03, "structure_from_learned_potential": {"lattice_angstrom": [[11.67, 0.0, 0.0], [0.0, 11.67, 0.0], [0.0, 0.0, 11.67]], "sites_fractional": [["Hf", 0.8837, 0.8124, 0.1305], ["O", 0.3497, 0.9106, 0.4691], ["O", 0.3861, 0.2507, 0.8525], ["Si", 0.5841, 0.1317, 0.3166], ["O", 0.4771, 0.0333, 0.0309], ["O", 0.2424, 0.253, 0.6697], ["O", 0.0383, 0.4794, 0.2581], ["O", 0.7079, 0.3226, 0.126], ["O", 0.2099, 0.888, 0.0606], ["O", 0.0665, 0.0592, 0.0206], ["O", 0.5997, 0.5168, 0.1562], ["O", 0.4947, 0.1748, 0.2159], ["O", 0.7668, 0.4871, 0.9915], ["O", 0.558, 0.9978, 0.3222], ["Si", 0.2477, 0.8926, 0.1931], ["Hf", 0.4483, 0.8746, 0.3397], ["Si", 0.493, 0.5879, 0.1003], ["O", 0.4631, 0.2879, 0.6396], ["Hf", 0.6464, 0.4047, 0.651], ["Si", 0.9944, 0.0359, 0.4459], ["O", 0.2813, 0.9441, 0.6823], ["Si", 0.9487, 0.0399, 0.6866], ["Si", 0.3917, 0.9447, 0.5968], ["O", 0.3502, 0.5467, 0.5812], ["O", 0.6339, 0.0814, 0.8491], ["O", 0.8559, 0.1005, 0.7709], ["O", 0.168, 0.2668, 0.9383], ["Si", 0.3125, 0.5648, 0.293], ["O", 0.1218, 0.7159, 0.5414], ["O", 0.1305, 0.9021, 0.8534], ["O", 0.498, 0.8591, 0.6281], ["O", 0.9739, 0.8974, 0.4473], ["Si", 0.5846, 0.7756, 0.5543], ["Si", 0.6359, 0.76, 0.9969], ["O", 0.3474, 0.8022, 0.2257], ["Si", 0.6037, 0.028, 0.9749], ["O", 0.561, 0.1963, 0.4398], ["O", 0.3235, 0.1823, 0.0623], ["O", 0.3753, 0.578, 0.1687], ["Si", 0.9174, 0.522, 0.6958], ["Hf", 0.0747, 0.7449, 0.3748], ["O", 0.8281, 0.9521, 0.2046], ["Hf", 0.1847, 0.2196, 0.513], ["Si", 0.1915, 0.9979, 0.7741], ["Si", 0.9502, 0.5552, 0.1867], ["Si", 0.8368, 0.0846, 0.2431], ["O", 0.1093, 0.3345, 0.4202], ["Si", 0.7592, 0.2149, 0.0572], ["O", 0.9472, 0.3469, 0.0073], ["O", 0.2053, 0.6459, 0.3246], ["Si", 0.3534, 0.3076, 0.7305], ["Si", 0.0996, 0.9289, 0.9864], ["Si", 0.3196, 0.565, 0.7154], ["Si", 0.4542, 0.1951, 0.5295], ["O", 0.9399, 0.0962, 0.333], ["O", 0.5543, 0.4425, 0.5118], ["O", 0.721, 0.1437, 0.2923], ["O", 0.9298, 0.905, 0.6839], ["O", 0.6971, 0.2526, 0.7079], ["O", 0.1364, 0.8778, 0.2742], ["O", 0.7589, 0.7342, 0.0554], ["O", 0.5796, 0.4859, 0.7776], ["O", 0.0372, 0.494, 0.6259], ["O", 0.968, 0.6912, 0.2232], ["O", 0.4218, 0.5795, 0.3805], ["O", 0.0848, 0.069, 0.715], ["O", 0.3263, 0.4375, 0.7667], ["O", 0.1189, 0.2784, 0.2007], ["Si", 0.7385, 0.1665, 0.8067], ["O", 0.7175, 0.7956, 0.5846], ["O", 0.6372, 0.895, 0.9702], ["O", 0.7988, 0.4838, 0.6408], ["O", 0.8202, 0.5087, 0.2078], ["O", 0.1265, 0.0728, 0.4579], ["O", 0.3402, 0.2202, 0.4557], ["O", 0.9883, 0.8508, 0.0129], ["O", 0.9254, 0.6861, 0.4412], ["O", 0.6802, 0.1008, 0.0655], ["O", 0.6146, 0.6891, 0.8789], ["O", 0.7733, 0.2387, 0.9221], ["O", 0.5366, 0.7213, 0.0874], ["O", 0.9525, 0.6647, 0.687], ["O", 0.5639, 0.7856, 0.4179], ["Si", 0.2848, 0.1943, 0.9291], ["Si", 0.0895, 0.6264, 0.6381], ["O", 0.4447, 0.0733, 0.5947], ["O", 0.3307, 0.0122, 0.2122], ["O", 0.4762, 0.5372, 0.9722], ["O", 0.8737, 0.1678, 0.1303], ["Si", 0.9035, 0.4699, 0.9637], ["O", 0.9703, 0.5611, 0.0477], ["Si", 0.4694, 0.5519, 0.5075], ["Si", 0.1323, 0.3817, 0.292], ["Si", 0.5221, 0.588, 0.8514], ["Hf", 0.8841, 0.7882, 0.5669], ["O", 0.263, 0.0736, 0.8647], ["O", 0.2605, 0.4352, 0.2907], ["O", 0.5481, 0.644, 0.5778], ["O", 0.9295, 0.0922, 0.5576], ["Hf", 0.0547, 0.2257, 0.0564], ["O", 0.9253, 0.4899, 0.8295], ["O", 0.4124, 0.6416, 0.7838], ["Si", 0.4085, 0.1007, 0.1336], ["Si", 0.7207, 0.4613, 0.1215], ["O", 0.1932, 0.6203, 0.7294]]}, "structure_after_r2scan": {"lattice_angstrom": [[11.238, 0.08, 0.072], [0.08, 11.953, -0.433], [0.072, -0.433, 11.744]], "sites_fractional": [["Hf", 0.9165, 0.8204, 0.135], ["O", 0.3542, 0.9154, 0.4481], ["O", 0.3846, 0.2635, 0.8477], ["Si", 0.5768, 0.1271, 0.3161], ["O", 0.4689, 0.0142, 0.0427], ["O", 0.2282, 0.2698, 0.6706], ["O", 0.0443, 0.483, 0.2594], ["O", 0.7064, 0.3273, 0.1375], ["O", 0.2128, 0.8867, 0.0407], ["O", 0.0674, 0.0565, 0.0084], ["O", 0.5987, 0.5223, 0.1592], ["O", 0.4789, 0.168, 0.2249], ["O", 0.7669, 0.479, 0.9945], ["O", 0.5577, 0.9941, 0.312], ["Si", 0.231, 0.9012, 0.1767], ["Hf", 0.4581, 0.8649, 0.3211], ["Si", 0.4963, 0.5993, 0.1081], ["O", 0.4575, 0.2937, 0.6399], ["Hf", 0.6469, 0.387, 0.6614], ["Si", 0.9911, 0.0343, 0.4513], ["O", 0.2729, 0.9443, 0.6595], ["Si", 0.9423, 0.0378, 0.69], ["Si", 0.3896, 0.9503, 0.579], ["O", 0.3567, 0.5447, 0.5882], ["O", 0.6216, 0.0673, 0.8612], ["O", 0.8449, 0.0931, 0.7793], ["O", 0.1654, 0.2603, 0.9332], ["Si", 0.3209, 0.561, 0.3027], ["O", 0.0984, 0.7197, 0.5511], ["O", 0.1375, 0.9048, 0.8353], ["O", 0.4978, 0.8671, 0.6104], ["O", 0.9845, 0.8974, 0.449], ["Si", 0.5867, 0.7756, 0.5405], ["Si", 0.6531, 0.762, 0.0148], ["O", 0.3323, 0.8171, 0.2149], ["Si", 0.6007, 0.018, 0.986], ["O", 0.5587, 0.1903, 0.4438], ["O", 0.3331, 0.185, 0.051], ["O", 0.3771, 0.5926, 0.1813], ["Si", 0.9223, 0.5118, 0.6998], ["Hf", 0.0743, 0.7487, 0.3704], ["O", 0.8353, 0.9579, 0.1959], ["Hf", 0.172, 0.2338, 0.5129], ["Si", 0.1927, 0.0017, 0.7631], ["Si", 0.9582, 0.5544, 0.1849], ["Si", 0.8393, 0.087, 0.2432], ["O", 0.1066, 0.3407, 0.4129], ["Si", 0.7511, 0.2134, 0.0683], ["O", 0.9442, 0.3359, 0.9979], ["O", 0.2183, 0.6504, 0.3453], ["Si", 0.344, 0.3203, 0.7336], ["Si", 0.101, 0.9275, 0.9681], ["Si", 0.3237, 0.572, 0.7218], ["Si", 0.4468, 0.1953, 0.5316], ["O", 0.9375, 0.0932, 0.3417], ["O", 0.5675, 0.4398, 0.525], ["O", 0.7172, 0.146, 0.2925], ["O", 0.934, 0.9048, 0.6831], ["O", 0.679, 0.2382, 0.7242], ["O", 0.1038, 0.873, 0.2399], ["O", 0.7796, 0.7391, 0.0725], ["O", 0.5871, 0.4877, 0.7835], ["O", 0.0497, 0.4937, 0.6274], ["O", 0.9854, 0.6872, 0.2168], ["O", 0.4352, 0.5606, 0.3862], ["O", 0.0793, 0.0748, 0.721], ["O", 0.322, 0.4505, 0.7731], ["O", 0.1212, 0.2795, 0.1931], ["Si", 0.7215, 0.1564, 0.8187], ["O", 0.7226, 0.7995, 0.5739], ["O", 0.6501, 0.8914, 0.9852], ["O", 0.8075, 0.4549, 0.6451], ["O", 0.8241, 0.5134, 0.209], ["O", 0.1239, 0.0815, 0.4663], ["O", 0.3324, 0.2226, 0.4569], ["O", 0.989, 0.8495, 0.9937], ["O", 0.9219, 0.6919, 0.4237], ["O", 0.6701, 0.1032, 0.0757], ["O", 0.6301, 0.6862, 0.8964], ["O", 0.757, 0.2313, 0.9345], ["O", 0.5481, 0.7287, 0.1064], ["O", 0.9401, 0.6539, 0.6909], ["O", 0.5666, 0.7752, 0.4042], ["Si", 0.2906, 0.1951, 0.9205], ["Si", 0.0871, 0.6286, 0.6427], ["O", 0.4356, 0.0789, 0.5913], ["O", 0.2941, 0.0274, 0.2005], ["O", 0.4739, 0.5527, 0.978], ["O", 0.8737, 0.1692, 0.1356], ["Si", 0.9083, 0.4587, 0.962], ["O", 0.9832, 0.5446, 0.0474], ["Si", 0.4807, 0.5465, 0.5137], ["Si", 0.1354, 0.3828, 0.2879], ["Si", 0.5304, 0.5931, 0.8608], ["Hf", 0.8943, 0.7816, 0.5692], ["O", 0.2779, 0.0756, 0.8479], ["O", 0.2674, 0.4356, 0.2869], ["O", 0.5536, 0.651, 0.5721], ["O", 0.9158, 0.0842, 0.5645], ["Hf", 0.0522, 0.2207, 0.0506], ["O", 0.9344, 0.4831, 0.8309], ["O", 0.4218, 0.6465, 0.7908], ["Si", 0.393, 0.0988, 0.1334], ["Si", 0.7223, 0.461, 0.125], ["O", 0.195, 0.6353, 0.7315]]}, "run_times": ["r²SCAN and HSE06 on the channel's crystal in our DFT code (8 atoms): 8 s on 16 vCPUs (Intel Xeon).", "melt, quench and vibrations of the glass with PET-MAD, 6 runs (105 atoms): 878 to 936 s each on 4 vCPUs (Intel Xeon).", "r²SCAN relaxation of the glass in our DFT code, 6 runs (105 atoms): 92 to 231 s each on 16 vCPUs (AMD EPYC, Intel Xeon).", "levels of the glass in our DFT code, once with HSE06 and twice with dielectric-dependent PBE0, 6 runs (105 atoms): 227 to 608 s each on 16 vCPUs (AMD EPYC, Intel Xeon).", "melt and quench of the insulator on the channel with PET-MAD, 10 runs (285 atoms): 729 to 2,213 s each on 16 vCPUs (AMD EPYC, Intel Xeon).", "r²SCAN relaxation of the stack in our DFT code, 10 runs (381 atoms): 164 to 324 s each on 16 vCPUs (AMD EPYC, Intel Xeon)."]}